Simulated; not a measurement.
{"formula": "ZrSiO4", "space_group": "I4_1/amd", "property": "point defect", "of": {"defect": "interstitial H"}, "method": {"name": "HSE06 supercell at one k-point, with the atoms relaxed from where r²SCAN left them after a search in PBEsol, and corrected for its size, with r²SCAN's changes of energy in a larger supercell of 252 atoms", "program": "VASP 6.6.1, with our DFT code for the band gap and the permittivities, and pydefect 0.10.1 for the correction", "known_error": "Hydrogen's levels were 0.09 eV from measured ones on average in eight semiconductors, though in wide gaps it came out deep where a shallow state is also seen; those tests had no larger supercell and no relaxation in the hybrid."}, "notes": ["Charges from +1 to −1 were calculated, in a supercell of 96 atoms whose images lie 11.1 Å apart. There, at one mean-value k-point, away from Γ, VASP relaxed twelve defect structures with PBEsol, and then, with r²SCAN, the best at each charge that the defect held. A relaxation stops, often at its first step in the second functional, once it is predicted to gain under 4 meV more in the first or 8 meV in the second, and that gain is counted. One that runs out of steps may have up to 50 meV left. The size correction (after Kumagai and Oba) uses a static permittivity of 11.9 to 12.6 by axis.", "Only its likeliest places were calculated, so a lower one may have been missed. Only the nearest neighbours are listed, so longer bonds may be left out.", "The remaining notes are on the crystal's structure and ground state.", "The gap in r²SCAN is typically 20 to 30% too narrow, by our tests."], "caution": "Some of these results are doubtful; see the notes after them.", "values": {"host_band_gap_eV": 6.45, "stable_charges": [1, -1], "transition_levels": [{"charges": "+1/-1", "above_valence_band_eV": 4.7, "below_conduction_band_eV": 1.75}]}, "structure": {"origin_choice": 2, "cell": {"a": 6.624, "c": 5.989}, "sites": [["Zr", "4a", 0, 0.75, 0.125], ["Si", "4b", 0, 0.25, 0.375], ["O", "16h", 0, 0.066, 0.1959]], "relaxed_in": "r²SCAN", "starting_structure": "a measured one from the Crystallography Open Database"}, "ground_state": {"method": "r²SCAN", "program": "our DFT code", "energy_above_hull_meV_per_atom": 0, "magnetic_order": "none"}, "notes_on_the_results": {"notes": ["VASP then relaxed the perfect cell and four of the defect's structures in HSE06, on the same lattice. The perfect cell's atoms moved by up to 0.01 Å, which gained 0.01 eV, and the defect's structures were given the same moves beforehand. The valence-band top is the perfect cell's highest level, moved by r²SCAN's step from its k-point to the true top, and the gap of 6.4 eV is HSE06's by our DFT code.", "With r²SCAN, VASP also relaxed the states that are stable or nearly so in a larger supercell, of 252 atoms whose images lie 14.5 Å apart, and corrected them likewise. That changed their energies by 0.00 eV at +1, −0.01 eV at 0 and −0.01 eV at −1. HSE06 wasn't run in that cell, and its energies at those charges are given the same changes.", "As the Fermi level rises through the gap, the defect's charge goes from +1 to −1. (+1/−1) lies 4.70 eV above the valence-band top and 1.75 eV below the conduction-band bottom. It takes more than one electron at once (negative U), and there the charge 0 lies 1.13 eV higher.", "Counting from the valence-band top, the study from r²SCAN's energies, in the same gap, has (+1/−1) at 4.63 eV.", "At a charge of +1, it has 1 O at 1.02 Å. At a charge of −1, it has 2 Si at 1.62 Å.", "The defect's own relaxation in HSE06 gained 0.02 eV at +1, 0.01 eV at 0 and 0.01 eV at −1.", "From H₂ gas at 1000 K and 1 bar, whatever else that would form, H⁺ costs −1.97 eV with the Fermi level at the valence-band top.", "HSE06 often makes so wide a gap too narrow, by a few tenths of an eV or, in the widest, by over 2 eV, so levels may lie further from one edge or both than is given, and one just inside the true gap may be missed."]}, "run_times": {"this_property": ["Our DFT code, r²SCAN single point (12 atoms, 4×4×4 k-mesh): 5 s on 4 vCPUs (AMD EPYC).", "Our DFT code, HSE06 single point with band energies (12 atoms, 45 k-points, bands at 5 k-points): 21 s on 16 vCPUs (AMD EPYC).", "Our DFT code, r²SCAN single point with band energies (12 atoms, 192 k-points, bands at 4 k-points): 8 s on 4 vCPUs (AMD EPYC).", "Our DFT code, r²SCAN DFPT Γ-point phonons, permittivity and Born charges with their ground state (12 atoms, 4×4×4 k-mesh, further k-points of its own for the field's response): 8 s on 16 vCPUs (AMD EPYC).", "pydefect, finite-size charge corrections, 24 runs: 2 to 3 s each on 4 vCPUs (AMD EPYC), summing to 57 s.", "Its runs, timed or not, include those on the perfect crystal, and the semilocal search for the defect's structures."]}}